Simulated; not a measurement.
{"formula": "MoRh2", "space_group": "Cmcm", "property": "relaxed structure and formation energy", "method": {"name": "r²SCAN", "program": "dft", "known_error": "On alloys and other crystals with few anions or none in our tests, it missed measured formation enthalpies by 0.05 eV per atom and volumes by 1.5% on average. Its competing phases and elements may have used any of our builds. Put on one zero, their energies agreed within 0.13 meV per atom in nine of ten, but about one magnetic run in fifty ended in another state."}, "notes": ["A learned potential took the relaxation's first steps, and DFT finished it. No distortion of lower symmetry was looked for, except any that an order of spins or orbitals brings, so the crystal may be unstable against one.", "The hull is built from a list of measured and predicted phases of these elements, in the same method. Most of those were relaxed by a learned potential and then loosely by DFT, which in a few left the potential's cell as it was.", "In our tests the cohesive energies of 22 transition metals missed by 0.4 eV per atom on average, and a compound carries its elements' errors in proportion.", "The states at the Fermi level are averaged over about 0.1 eV.", "A label such as Rh1 counts that element's sites, in the structure's order.", "The formation energy is relative to bcc Mo and fcc Rh."], "structure": {"cell": {"a": 2.742, "b": 14.216, "c": 4.363}, "sites": [["Mo", "4c", 0, 0.112, 0.25], ["Rh", "4c", 0, 0.4445, 0.25], ["Rh", "4c", 0, 0.7763, 0.25]], "relaxed_in": "r²SCAN", "before_relaxation": {"source": "a calculated one from the Alexandria database", "space_group": "Cmcm", "cell": {"a": 2.767, "b": 14.348, "c": 4.402}, "sites": [["Mo", "4c", 0, 0.1118, 0.25], ["Rh", "4c", 0, 0.4442, 0.25], ["Rh", "4c", 0, 0.7757, 0.25]]}}, "values": {"formation_energy_eV_per_atom": -0.251, "energy_above_hull_meV_per_atom": 0, "cohesive_energy_eV_per_atom": 5.76, "band_gap_eV": 0.0, "states_at_fermi_level_per_eV_per_atom": 0.67, "unenhanced_sommerfeld_coefficient_mJ_per_K2_per_mol_of_atoms": 1.57, "density_g_per_cm3": 11.78, "volume_Å3_per_atom": 14.17, "magnetic_order": "none", "dimensions_of_bonding": 3, "is_polar": false, "nearest_neighbours_Å": {"Rh–Rh": 2.68, "Mo–Rh": 2.7}, "neighbours": {"Mo": "10 Rh (6 at 2.70, 2 at 2.71 and 2 at 2.75 Å) and 2 Mo at 2.74 Å [anticuboctahedron]", "Rh1": "6 Rh (2 at 2.69, 2 at 2.74 and 2 at 2.76 Å) and 6 Mo (4 at 2.70 and 2 at 2.75 Å) [anticuboctahedron]", "Rh2": "8 Rh (4 at 2.68, 2 at 2.74 and 2 at 2.76 Å) and 4 Mo (2 at 2.70 and 2 at 2.71 Å) [anticuboctahedron]"}, "lowest_mixture_of_other_formulas": [{"formula": "MoRh3", "space_group": "P6_3/mmc", "share_of_atoms": 0.667, "formation_energy_eV_per_atom": -0.262, "structure_is_from": "the Materials Project"}, {"formula": "MoRh", "space_group": "Pmma", "share_of_atoms": 0.333, "formation_energy_eV_per_atom": -0.192, "structure_is_from": "the Materials Project"}], "energy_above_that_mixture_meV_per_atom": -13}, "measured": ["Measured on MoRh2 (ε, hexagonal, P63/mmc): band gap 0 eV (a metal, no gap)."], "notes_on_the_results": {"notes": ["Another structure of this formula, one from Alexandria in space group Pnma, lies 5 meV per atom below the crystal, which counts as a tie, and has nearly the same volume.", "No lower state came from starting with parallel spins."]}, "run_times": {"relaxation_and_ground_state": ["The learned potential PET-MAD, first guess at the structure, which DFT may not use (6 atoms): 10 s on 4 vCPUs (AMD EPYC).", "r²SCAN single point, 5 runs (6 atoms): from 9 s (360 k-points, light settings) to 18 s (1,080 k-points) on 4 vCPUs (Intel Xeon), summing to 65 s.", "r²SCAN relaxation (6 atoms, 450 k-points, 5 steps): 16 s on 4 vCPUs (Intel Xeon).", "r²SCAN single point with band energies (6 atoms, 560 k-points, bands at 415 k-points): 10 s on 16 vCPUs (Intel Xeon).", "Together these used 8.7 vCPU-minutes."]}}